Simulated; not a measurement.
{"formula": "RaSnO3", "space_group": "Pm-3m", "property": "spin–orbit splittings at the band edges", "method": {"name": "r²SCAN with spin–orbit coupling", "program": "dft", "known_error": "In our tests on 11 semiconductors with no atom heavier than tellurium, r²SCAN's split-off energies were typically 5% under the measured ones (in Carrier and Wei, arXiv:cond-mat/0403409), while its gaps are usually too narrow, and its spin splittings have had only one test against measurement (Sakano et al., arXiv:1205.3005)."}, "notes": ["The bands, and so the gap, were made self-consistent with spin–orbit coupling, with no atom moved.", "The crystal has an inversion, which with time reversal keeps every level twofold, so no band's spins are split.", "The remaining notes are on the crystal's structure and ground state.", "Nearly all the compounds of Ra from which the hull is built are copies of like elements' compounds, so a missing competing phase is likelier than usual.", "The gap of an oxide of Zn, Cd, In or tetravalent Sn in r²SCAN is often half the real one."], "values": {"r²SCAN_gap_without_the_coupling_eV": 1.11, "r²SCAN_gap_with_the_coupling_eV": 1.11, "valence_top_at": "R", "conduction_bottom_at": "Γ", "valence_split_off_energy_eV": 0.018, "valence_spin_splitting_meV": 0, "valence_spin_splitting_coefficient_α_eV_Å": 0, "conduction_spin_splitting_meV": 0, "conduction_spin_splitting_coefficient_α_eV_Å": 0}, "structure": {"cell": {"a": 4.181}, "sites": [["Ra", "1a", 0, 0, 0], ["Sn", "1b", 0.5, 0.5, 0.5], ["O", "3c", 0, 0.5, 0.5]], "relaxed_in": "r²SCAN", "starting_structure": "a guess, made by putting other elements into another crystal's structure, with its cell estimated from like compounds, by learned potentials and a fit to DFT's volumes"}, "ground_state": {"method": "r²SCAN", "program": "dft", "energy_above_hull_meV_per_atom": 0, "magnetic_order": "none"}, "notes_on_the_results": {"notes": ["Without the coupling, the valence edge at R is a threefold level. With it, the edge there is fourfold, counting spins, and a twofold level lies 18 meV lower, which is the split-off energy.", "Without the coupling, the conduction edge isn't a threefold level that lies clear of the other bands, so it gets no split-off energy."]}, "run_times": {"this_property": ["r²SCAN+SOC single point with band energies (5 atoms, 128 k-points, with a search for the band edges over many further k-points): 54 s on 4 vCPUs (Intel Xeon)."]}}